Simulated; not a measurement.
{"material": "Fm-3m VH₂(111) on P-3m1 PtSe₂(0001)", "family": "joints between two conductors", "design": {"substrate": "PtSe2", "film": "VH2", "fit": 1}, "method": "One abrupt interface between two stoichiometric slabs in vacuum, at 0 K, with the film strained to the substrate. Indices are on the axes of each space group's standard setting. Each crystal was relaxed beforehand in r²SCAN+rVV10 in VASP. The learned potential PET-MAD ranked its faces and endings, and with D3 chose the arrangement, and but for magnetic metals and some other magnets set the film's thinning and inner displacements and each slab's far face, which DFT holds as they are. r²SCAN+rVV10 in our DFT code (PAW, 480 eV, dipole correction) relaxed up to 6 Å on each side of the interface, and the same atoms of each slab alone, for up to three pairs of endings. The values are those of the pair with the highest work of separation less the cost of its two cuts, which is the potential's less what the bare slabs gain in DFT.", "check_against_measurements": {"summary": "The works were compared with published values for 30 pairs. The 6 pairs of solid elements, whose values rest on estimated surface energies, were 0.27 J/m² off (root mean square), but the 24 of a metal on a carbide, nitride or boride, mostly measured as liquid drops and then raised by 28% (the median by which the solid metals' calculated surface energies exceed their liquids' measured surface tensions), were 1.3 J/m² too high on average, and their differences hardly beat predicting none (1.15 against 1.26 J/m²). The work functions of 41 faces, nearly all of elements, were 0.31 eV off, and 0.11 eV too low on average. Works between other compounds, and the distance, are unchecked. About a fifth of the library was added after this comparison: most of its magnets, ordered alloys and semimetals, every crystal of over 24 atoms, and those with Pr, Nd or a noble gas.", "properties": {"work of separation": {"bar": "missed, with an error in a change of 1.18 J/m², against a bar of 0.45 and 1.44 for predicting no change", "least_change_taken_as_resolved": "1.45 J/m²"}, "contact potential": {"bar": "missed, with an error in a change of 0.41 eV, against a bar of 0.30 and 0.82 for predicting no change", "least_change_taken_as_resolved": "0.45 eV"}}}, "warnings": ["VH₂ is taken to have no magnetic order, and so has no spin here, whether or not r²SCAN would give it a moment.", "Nothing tests how far the two crystals would react in time, or whether this interface could be grown. Other faces, endings or oxygen contents can give very different values."], "caution": "Some of these results are doubtful; see the notes after them.", "substrate": {"formula": "PtSe2", "space_group": "P-3m1", "lattice_lengths_A": [3.73, 3.73, 5.346], "face": "(0001)", "cells_in_the_ending": 1, "outer_planes_before_relaxing": "Se, Pt at 1.3 Å, Se at 2.6 Å", "on_the_relaxed_bare_face": "each element's outermost atom lies at a depth of 0.0 Å for Se and 1.3 Å for Pt", "bare_work_function_eV": 4.95}, "film": {"formula": "VH2", "space_group": "Fm-3m", "lattice_lengths_A": [4.182, 4.182, 4.182], "face": "(111)", "cells_in_the_ending": 1, "outer_planes_before_relaxing": "H, V at 0.6 Å, H at 1.2 Å, H at 2.4 Å", "on_the_relaxed_bare_face": "each element's outermost atom lies at a depth of 0.0 Å for H and 0.9 Å for V", "note": "The lattice lengths are the unstrained crystal's, and the bare levels the strained film's.", "bare_work_function_eV": 4.57}, "fit": "7 cells of VH₂(111) on 4 of PtSe₂(0001), with [12-3] along [11-20], in 48.2 Å² and 120 atoms; the film is strained by −4.6% and −4.6% in the plane and +3.1% along its normal", "values": {"work_of_separation_J_per_m2": 0.36, "shortest_distance_across_A": 2.36, "contact_potential_eV": -0.38}, "standard_errors": {"contact_potential_eV": 0.17}, "definitions": {"work_of_separation_J_per_m2": "The energy to part the interface into two relaxed slabs, with the film still strained.", "shortest_distance_across_A": "The shortest distance between an atom of the substrate and one of the film.", "contact_potential_eV": "The film's work function less the substrate's, on the bare faces that join.", "standard_errors": "Rough allowances for tied endings, a field in a slab, charge in r²SCAN's bands or a semimetal's gap on the k-mesh. They aren't statistical, and leave out the method's own error."}, "search": ["the learned potential PET-MAD, with D3's dispersion, relaxed 32 placings, and has a work of separation of 0.53 J/m² for this one", "PtSe₂ ends, before relaxing and in one cell of its face, in Se, Pt at 1.3 Å, Se at 2.6 Å", "VH₂ ends, before relaxing and in one cell of its face, in H, V at 0.6 Å, H at 1.2 Å, H at 2.4 Å"], "other_endings": [], "bonding": "shortest distance across 2.36 Å (H–Se, the film's atom first); contacts within 1.17 times their covalent radii and 0.7 Å of both atoms' shortest: V–Se 6.2 per nm² at 2.71–2.80 Å", "structure": {"cell_A": [[7.461, 0.0, 0.0], [-3.73, 6.461, 0.0], [0.0, 0.0, 38.4]], "symbols": "Se Pt Se Se Pt Se Se Pt Se Se Pt Se Se Pt Se Se Pt Se Se Pt Se Se Pt Se Se Pt Se Se Pt Se Se Pt Se Se Pt Se H V H H V H H V H H V H H V H H V H H V H H V H H V H H V H H V H H V H H V H H V H H V H H V H H V H H V H H V H H V H H V H H V H H V H H V H H V H H V H H V H H V H", "substrate_atoms": 36, "positions_from_the_learned_potential_A": [[1.87, 1.08, 7.11], [-3.72, 6.46, 8.41], [0.0, 2.15, 9.7], [1.87, 1.08, 12.4], [0.0, 0.0, 13.7], [0.0, 2.15, 15.0], [1.87, 1.05, 17.63], [3.74, 6.44, 18.93], [0.12, 2.12, 20.21], [0.01, 4.31, 7.11], [-1.86, 3.23, 8.41], [-1.86, 5.38, 9.7], [0.0, 4.31, 12.4], [-1.87, 3.23, 13.7], [-1.87, 5.38, 15.0], [-0.01, 4.33, 17.63], [-1.84, 3.24, 18.95], [-1.89, 5.38, 20.25], [5.6, 1.08, 7.11], [0.01, 6.46, 8.41], [3.73, 2.15, 9.7], [5.6, 1.08, 12.4], [3.73, 0.0, 13.7], [3.73, 2.15, 15.0], [5.59, 1.08, 17.66], [3.71, 0.01, 18.98], [3.72, 2.26, 20.23], [3.74, 4.31, 7.11], [1.87, 3.23, 8.41], [1.87, 5.38, 9.7], [3.73, 4.31, 12.4], [1.87, 3.23, 13.7], [1.87, 5.38, 15.0], [3.77, 4.31, 17.61], [1.88, 3.23, 18.87], [1.82, 5.32, 20.23], [-1.58, 5.36, 31.29], [3.21, 0.14, 30.42], [1.61, 0.44, 29.78], [3.21, 0.14, 28.65], [1.61, 0.45, 27.97], [-1.59, 5.37, 27.3], [1.62, 0.46, 26.17], [-1.6, 5.37, 25.53], [3.21, 0.14, 24.87], [-1.55, 5.37, 23.77], [3.2, 0.14, 23.13], [1.59, 0.49, 22.35], [0.01, 0.75, 31.29], [1.08, 1.98, 30.42], [-0.52, 2.29, 29.78], [1.07, 1.99, 28.65], [-0.52, 2.3, 27.97], [0.01, 0.76, 27.3], [-0.53, 2.3, 26.18], [0.02, 0.77, 25.51], [1.08, 1.99, 24.82], [0.03, 0.73, 23.73], [0.98, 2.01, 23.07], [-0.65, 2.3, 22.4], [3.21, 4.44, 31.29], [-3.18, 5.67, 30.42], [2.68, 5.98, 29.78], [-3.19, 5.68, 28.65], [2.67, 5.99, 27.97], [3.21, 4.45, 27.3], [2.68, 5.98, 26.17], [3.19, 4.45, 25.45], [-3.19, 5.69, 24.86], [3.22, 4.41, 23.65], [-3.1, 5.65, 23.12], [2.8, 6.05, 22.37], [5.34, 2.6, 31.29], [-1.05, 3.83, 30.42], [4.81, 4.14, 29.78], [-1.06, 3.83, 28.65], [4.8, 4.14, 27.97], [5.34, 2.6, 27.3], [4.78, 4.14, 26.17], [5.31, 2.6, 25.51], [-1.07, 3.83, 24.88], [5.3, 2.59, 23.73], [-1.08, 3.84, 23.14], [4.79, 4.08, 22.34], [1.08, 6.29, 31.29], [5.88, 1.06, 30.42], [4.27, 1.37, 29.78], [5.87, 1.06, 28.65], [4.27, 1.37, 27.97], [1.07, 6.3, 27.3], [4.26, 1.36, 26.18], [1.08, 6.27, 25.51], [5.87, 1.06, 24.9], [1.07, 6.26, 23.73], [5.88, 1.04, 23.17], [4.33, 1.27, 22.35], [0.55, 3.52, 31.29], [1.61, 4.75, 30.42], [0.01, 5.06, 29.78], [1.61, 4.76, 28.65], [0.01, 5.07, 27.97], [0.54, 3.53, 27.3], [0.0, 5.05, 26.17], [0.55, 3.52, 25.48], [1.6, 4.75, 24.79], [0.56, 3.59, 23.68], [1.63, 4.81, 22.98], [-0.02, 5.06, 22.33], [2.68, 1.67, 31.29], [3.74, 2.9, 30.42], [2.14, 3.21, 29.78], [3.74, 2.91, 28.65], [2.14, 3.22, 27.97], [2.67, 1.68, 27.3], [2.14, 3.22, 26.16], [2.68, 1.69, 25.48], [3.73, 2.91, 24.8], [2.6, 1.67, 23.68], [3.72, 2.83, 23.01], [2.1, 3.2, 22.29]], "relaxed_positions_A": [[1.87, 1.08, 7.11], [-3.72, 6.46, 8.41], [0.0, 2.15, 9.7], [1.87, 1.08, 12.4], [0.0, 0.0, 13.7], [0.0, 2.15, 15.0], [1.88, 1.05, 17.62], [3.76, 6.44, 18.94], [0.14, 2.12, 20.25], [0.01, 4.31, 7.11], [-1.86, 3.23, 8.41], [-1.86, 5.38, 9.7], [0.0, 4.31, 12.4], [-1.87, 3.23, 13.7], [-1.87, 5.38, 15.0], [0.0, 4.33, 17.62], [-1.83, 3.24, 18.95], [-1.86, 5.38, 20.23], [5.6, 1.08, 7.11], [0.01, 6.46, 8.41], [3.73, 2.15, 9.7], [5.6, 1.08, 12.4], [3.73, 0.0, 13.7], [3.73, 2.15, 15.0], [5.61, 1.07, 17.67], [3.73, 0.0, 18.97], [3.73, 2.26, 20.25], [3.74, 4.31, 7.11], [1.87, 3.23, 8.41], [1.87, 5.38, 9.7], [3.73, 4.31, 12.4], [1.87, 3.23, 13.7], [1.87, 5.38, 15.0], [3.78, 4.31, 17.61], [1.89, 3.23, 18.87], [1.82, 5.3, 20.25], [-1.73, 5.35, 31.41], [3.06, 0.12, 30.54], [1.46, 0.43, 29.9], [3.06, 0.13, 28.77], [1.46, 0.44, 28.08], [-1.74, 5.36, 27.41], [1.48, 0.45, 26.27], [-1.74, 5.36, 25.61], [3.06, 0.13, 24.94], [-1.72, 5.36, 23.81], [3.04, 0.14, 23.19], [1.45, 0.44, 22.32], [-0.13, 0.74, 31.41], [0.93, 1.97, 30.54], [-0.67, 2.27, 29.9], [0.93, 1.97, 28.77], [-0.67, 2.28, 28.08], [-0.14, 0.74, 27.41], [-0.67, 2.3, 26.27], [-0.12, 0.76, 25.61], [0.92, 1.99, 24.81], [-0.1, 0.74, 23.79], [0.84, 2.0, 22.96], [-0.84, 2.29, 22.38], [3.06, 4.43, 31.41], [-3.33, 5.66, 30.54], [2.53, 5.97, 29.9], [-3.33, 5.66, 28.77], [2.53, 5.98, 28.08], [3.06, 4.43, 27.41], [2.55, 5.96, 26.27], [3.05, 4.43, 25.52], [-3.33, 5.68, 24.91], [3.06, 4.37, 23.67], [-3.29, 5.64, 23.15], [2.64, 6.1, 22.35], [5.2, 2.58, 31.41], [-1.2, 3.81, 30.54], [4.66, 4.12, 29.9], [-1.2, 3.82, 28.77], [4.66, 4.13, 28.08], [5.19, 2.59, 27.41], [4.63, 4.14, 26.27], [5.16, 2.59, 25.62], [-1.22, 3.82, 24.94], [5.14, 2.61, 23.79], [-1.2, 3.83, 23.19], [4.7, 4.09, 22.3], [0.93, 6.27, 31.41], [5.73, 1.04, 30.54], [4.13, 1.35, 29.9], [5.72, 1.05, 28.77], [4.12, 1.36, 28.08], [0.93, 6.28, 27.41], [4.1, 1.35, 26.27], [0.94, 6.26, 25.61], [5.72, 1.05, 24.98], [0.92, 6.23, 23.79], [5.72, 1.04, 23.25], [4.2, 1.22, 22.35], [0.4, 3.5, 31.41], [1.47, 4.74, 30.54], [-0.13, 5.04, 29.9], [1.46, 4.74, 28.77], [-0.14, 5.05, 28.08], [0.39, 3.51, 27.41], [-0.14, 5.04, 26.27], [0.4, 3.52, 25.54], [1.47, 4.75, 24.8], [0.46, 3.58, 23.69], [1.5, 4.81, 22.9], [-0.17, 5.09, 22.3], [2.53, 1.66, 31.41], [3.6, 2.89, 30.54], [2.0, 3.2, 29.9], [3.59, 2.9, 28.77], [1.99, 3.21, 28.08], [2.53, 1.67, 27.41], [1.99, 3.21, 26.24], [2.52, 1.68, 25.54], [3.58, 2.89, 24.8], [2.45, 1.71, 23.7], [3.6, 2.83, 22.93], [1.98, 3.2, 22.19]], "largest_force_eV_per_A": 0.077}, "notes_on_the_results": {"warnings": ["PtSe₂ has few states at its Fermi level, which its faces, strain or doping can therefore move, and it's calculated without spin–orbit coupling. On this k-mesh its slab shows a gap of 0.34 eV, within which that level is unsure, and the standard errors allow half of it.", "The calculated cell of PtSe₂ differs in shape from its measured one by over 5%, so the fit and the strains may not be the real crystal's."]}, "run_times": ["structure search with the learned potential PET-MAD and D3 (120 atoms): 280 s on 16 vCPUs (AMD EPYC).", "r²SCAN+rVV10 relaxation of a slab in our DFT code, 3 runs (36 to 120 atoms): 64 to 1,646 s each on 16 vCPUs (Intel Xeon).", "r²SCAN+rVV10 single point of a slab in our DFT code (120 atoms): 242 s on 60 vCPUs (AMD EPYC).", "r²SCAN+rVV10 single point of a slab in our DFT code, 2 runs (36 to 84 atoms): 178 to 222 s each on 16 vCPUs (Intel Xeon)."]}